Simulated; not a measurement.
{"formula": "Ca5AuZn2", "space_group": "I4/mcm", "property": "surface energy and work function", "of": {"face": "(1 0 1)", "termination": "half a plane of Ca, with Ca at 0.18 Å and Zn at 0.78 Å beneath it as cut"}, "method": {"name": "r²SCAN on a slab", "program": "dft", "known_error": "In our r²SCAN tests, work functions were 0.2 eV too low on average and up to 0.7 (37 faces of 16 crystals), and five elements' mean surface energies within 21% of measurement; compounds' are untested."}, "notes": ["The surface stress is rough: in our test on one face of a metal, it went from 0.8 to 1.9 N/m with the mesh and the thickness.", "The cut leaves half of one plane on each side, and a face that ends in a whole plane can have very different values.", "The cut breaks 24.0 Ca–Ca (3.56 to 4.16 Å), 9.0 Ca–Zn (3.04 to 3.28 Å), 7.5 Ca–Au (3.21 to 3.99 Å) and 1.5 Zn–Zn (2.43 Å) bonds per nm², for the two new faces together.", "The slab is bare and stoichiometric. A learned potential (PET-OMat) chose its cut and starting positions, from which r²SCAN relaxed it. A reconstruction may have been missed, and no other thickness was tried.", "The values leave out spin–orbit coupling."], "caution": "Some of these results are doubtful; see the notes after them.", "values": {"surface_energy_J_per_m2": 0.69, "work_function_eV": 2.76, "tensile_surface_stress_averaged_over_directions_N_per_m": 0.7, "outer_atoms_move_out_from_slab_middle_A": {"Ca": -0.03}}, "structure": {"cell": {"a": 7.557, "c": 15.951}, "sites": [["Ca", "4c", 0, 0, 0], ["Ca", "16l", 0.1761, 0.6761, 0.1499], ["Au", "4a", 0, 0, 0.25], ["Zn", "8h", 0.3863, 0.8863, 0]], "relaxed_in": "r²SCAN", "starting_structure": "a calculated one from the Alexandria database", "slab": {"atoms": 64, "thickness_A": 13.7, "surface_cell": {"a": 9.6, "b": 14.37, "gamma": 104.7}}}, "ground_state": {"method": "r²SCAN", "program": "dft", "energy_above_hull_meV_per_atom": 14, "magnetic_order": "none"}, "notes_on_the_results": {"notes": ["Relaxing forms new Ca–Au bonds of 2.90 Å in place of severed ones.", "It moves Ca atoms by up to 2.7 Å, so the values are of a face that has rearranged, and may no longer end as it was cut.", "Another cut of this face gives 0.7 J/m², as the mean of its two sides."]}, "run_times": {"this_property": ["The learned potential PET-OMat, first guess at the structure, which DFT may not use (16 atoms): 7 s on 4 vCPUs (AMD EPYC).", "The learned potential PET-OMat, screening and relaxations of candidate slabs, 3 runs (at most 112 atoms): from 66 s (1 face) to 4.9 min (13 faces) on 16 vCPUs (AMD EPYC), summing to 7.4 min.", "r²SCAN relaxation in a fixed cell, 7 runs (cell with vacuum): from 33 s (32 atoms, 16 k-points, 4 steps) to 8.5 min (64 atoms, 12 k-points, 8 steps) on 16 vCPUs, summing to 19 min.", "r²SCAN single point, 11 runs: from 33 s (32 atoms, 36 k-points, cell with vacuum) to 3.2 min (16 atoms, 480 k-points) on 16 vCPUs, summing to 17 min.", "Together these used 11 vCPU-hours.", "These runs were for 7 cuts of its faces together."]}}